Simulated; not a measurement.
{"material": "amorphous W₆₇Si₃₃", "nominal_atomic_percent": {"Si": 33.0, "W": 67.0}, "how_its_cells_were_made": "The learned potential PET-MAD-S 1.6 cooled 6 melts of about 100 atoms (starting temperature 2800 to 3300 K) at 31 to 36 K/ps, with its pressure corrected to DFT's, to 45% of their starting temperature, and then to 300 K in a few ps. VASP, in r²SCAN at one k-point, without spin, then relaxed each glass's atoms and volume at 0 K. So fast a quench leaves more disorder than a real glass has, and the composition may really crystallise or unmix.", "cell": "Number 5 of 6. One cell's values scatter about the glass's.", "atoms_in_the_cell": {"Si": 33, "W": 67}, "structure": {"method": "A learned potential's quench, relaxed in r²SCAN by VASP.", "cubic_cell_side_angstrom": 11.452, "positions_angstrom": {"Si": [[9.89, 5.96, 6.04], [6.73, 1.84, 1.74], [0.67, 3.76, 6.94], [1.71, 9.99, 10.41], [2.43, 7.5, 3.33], [2.31, 2.71, 2.14], [5.66, 4.71, 9.67], [2.32, 2.02, 6.98], [7.4, 5.47, 7.92], [10.14, 4.47, 2.21], [3.42, 5.77, 10.33], [3.18, 4.73, 3.49], [10.92, 9.01, 9.12], [9.4, 10.87, 7.62], [9.06, 8.29, 5.34], [8.28, 0.62, 9.65], [8.56, 5.71, 1.11], [0.14, 0.28, 7.19], [6.46, 8.68, 10.93], [6.25, 4.57, 4.86], [1.63, 9.3, 7.92], [11.41, 11.22, 2.13], [11.13, 2.01, 11.25], [4.32, 4.35, 1.02], [3.95, 1.16, 4.86], [4.18, 10.75, 1.43], [0.18, 7.14, 4.66], [9.11, 10.9, 0.53], [7.6, 10.18, 2.44], [3.3, 2.07, 9.95], [8.98, 1.79, 5.1], [5.15, 8.26, 6.1], [0.56, 5.6, 0.43]], "W": [[4.0, 9.61, 4.06], [10.35, 6.98, 10.54], [5.59, 6.42, 0.15], [4.57, 1.16, 7.67], [2.97, 6.43, 1.25], [5.11, 3.19, 3.08], [2.39, 0.34, 2.99], [4.59, 6.62, 4.3], [1.91, 3.64, 11.36], [11.17, 0.58, 4.66], [2.09, 0.17, 8.68], [2.31, 9.23, 1.38], [6.58, 11.1, 0.36], [9.26, 6.4, 3.55], [6.38, 1.97, 5.13], [9.06, 7.49, 7.96], [0.24, 7.2, 7.58], [2.36, 8.18, 5.8], [4.9, 5.82, 6.95], [6.25, 10.59, 9.06], [0.71, 2.49, 9.06], [11.06, 9.49, 0.27], [3.06, 7.1, 8.19], [7.27, 6.67, 5.81], [5.62, 0.13, 3.16], [0.1, 7.54, 1.95], [4.03, 11.15, 10.39], [8.93, 0.82, 2.74], [6.88, 8.56, 4.04], [1.94, 5.48, 5.71], [4.11, 9.74, 7.84], [8.09, 3.45, 3.22], [8.31, 10.82, 4.95], [9.89, 9.34, 3.19], [5.97, 3.4, 7.48], [10.03, 4.79, 8.37], [8.58, 9.36, 9.84], [8.3, 8.16, 1.15], [1.63, 0.65, 0.33], [5.54, 10.83, 5.87], [3.34, 4.05, 8.43], [2.23, 11.06, 5.87], [1.45, 7.59, 10.55], [0.87, 5.09, 3.0], [6.6, 5.95, 2.72], [10.01, 4.23, 11.04], [4.0, 3.57, 5.72], [7.39, 9.38, 7.03], [11.17, 2.27, 2.29], [10.72, 3.66, 4.88], [4.33, 1.8, 0.87], [1.05, 9.54, 3.78], [1.08, 5.26, 9.19], [6.04, 7.58, 8.64], [3.95, 8.46, 10.54], [5.98, 1.82, 10.0], [6.84, 3.98, 0.46], [9.98, 2.13, 7.51], [8.68, 1.95, 0.27], [8.32, 3.95, 6.12], [8.0, 3.36, 9.24], [5.16, 8.35, 1.91], [1.71, 2.6, 4.58], [7.94, 6.19, 10.18], [7.46, 1.07, 7.26], [10.75, 0.0, 9.8], [11.03, 9.49, 6.06]]}}, "density": {"method": "The volume that VASP's r²SCAN gave after the learned potential's quench.", "known_error": "Against 31 measured amorphous metals it was 3% high on average, and its root-mean-square error in a change was 9%.", "g_per_cm3": 14.6}, "resistivity": {"method": "Calculated by the Kubo–Greenwood formula, in r²SCAN without spin, by our plane-wave PAW DFT code, at 500 eV on a shifted 3×3×3 mesh. The formula's delta function is broadened to a half-width of 0.1 eV at 1/e of its height. The conductivity is averaged over the axes. The structure is VASP's relaxed one, with no thermal motion, so the temperature enters only by the Fermi function. Spin–orbit coupling, localisation beyond the cell, and a real sample's impurities, voids and surfaces are left out.", "known_error": "It narrowly missed our bar on 93 measured amorphous metals with under 40% of Mn, Fe and Co. It was about 10% low on average, and the root-mean-square error of the logarithm was 26% (32% among films), against 53% for one constant. By a split made afterwards, the 71 that are based on transition metals give 21% against 28%, with 83% of clearly different pairs in the right order, where our bar is 85%. All ten that measure over 300 µΩ cm came out at 0.4 to 0.7 of that. Only one of the 93 held nitrogen, and none was a boride or phosphide of an early transition metal.", "cautions": ["Some of these results are doubtful; see the notes after them."], "at_300_k_microohm_cm": 185.0, "at_other_broadenings_microohm_cm": {"0.05 eV": 192.0, "0.2 eV": 176.0, "0.4 eV": 167.0}, "notes_on_the_results": {"cautions": ["In this cell, the program found no broadening at which the conductivity is level at 300 K.", "Among the checked alloys that were calculated at 100 to 200 µΩ cm, one constant did as well as this method (22%), so a small difference from another such alloy may not be real."]}}, "density_of_states": {"method": "Our sums over the same levels, in r²SCAN without spin, by our plane-wave PAW DFT code, each broadened by exp(−x²/s²) with s = 0.15 eV, and counting both spins.", "known_error": "It wasn't checked against measurements. A measured Sommerfeld coefficient is larger than the bare one, by the electrons' coupling to vibrations and spins.", "at_the_fermi_level_per_ev_and_atom": 0.51}, "run_times": ["r²SCAN ground state and Kubo–Greenwood sums in our DFT code (100 atoms): 158 s on 16 vCPUs (AMD EPYC)."]}